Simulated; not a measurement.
{"formula": "CsLaHgS3", "space_group": "Cmcm", "property": "band gap", "method": {"name": "HSE06, without phonons or spin–orbit coupling, but for the values that name the coupling", "program": "dft", "known_error": "In our tests on 150 semiconductors to which it gave 1 to 4 eV, HSE06 missed the measured gap by 0.3 eV on average, and was up to about 1 eV too narrow in ionic ones."}, "notes": ["The change that spin–orbit coupling makes to the gap is from HSE06 made self-consistent with it."], "values": {"band_gap_eV": 2.96, "gap_type": "direct", "valence_top_at": "Γ", "conduction_bottom_at": "Γ", "least_direct_gap_eV": 2.96, "band_gap_with_spin_orbit_eV": 2.92, "least_direct_gap_with_spin_orbit_eV": 2.92}, "structure": {"cell": {"a": 4.309, "b": 15.192, "c": 11.081}, "sites": [["Cs", "4c", 0, 0.2625, 0.25], ["La", "4a", 0, 0, 0], ["Hg", "4c", 0, 0.5502, 0.25], ["S", "4c", 0, 0.9437, 0.25], ["S", "8f", 0, 0.3762, 0.5503]], "relaxed_in": "r²SCAN+rVV10", "starting_structure": "a calculated one from the Open Quantum Materials Database"}, "ground_state": {"method": "r²SCAN+rVV10", "program": "dft", "energy_above_hull_meV_per_atom": 4, "band_gap_eV": 2.32, "band_gap_with_spin_orbit_eV": 2.29, "magnetic_order": "none"}, "run_times": {"this_property": ["HSE06 single point with band energies (12 atoms, 24 k-points, bands at 5 k-points): 21 s on 16 vCPUs (Intel Xeon).", "HSE06 single point (12 atoms, 12 k-points): 8 s on 16 vCPUs (Intel Xeon).", "HSE06+SOC single point (12 atoms, 12 k-points): 47 s on 16 vCPUs (Intel Xeon).", "Together these used 20 vCPU-minutes."]}}